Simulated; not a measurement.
{"formula": "Cs3Cr2Cl7", "space_group": "I4/mmm", "property": "band gap", "method": {"name": "HSE06, without phonons or spin–orbit coupling", "program": "dft", "known_error": "In our tests on 44 magnetic insulators of 3d metals, HSE06 missed the measured gap, mostly an edge of absorption, by 0.7 eV on average, and was usually too wide."}, "notes": ["The least direct gap is taken within one spin.", "HSE06 can hold up moments and open a false gap in a compound that is really a metal, as many with one d electron or a mixed valence are.", "Coordinates of k are in the reciprocal axes of the conventional cell.", "The remaining notes are on the crystal's structure and ground state.", "r²SCAN+U+rVV10 can choose the wrong magnetic order, or give one to a crystal that really has none."], "caution": "Some of these results are doubtful; see the notes after them.", "values": {"band_gap_eV": 0.57, "gap_type": "indirect", "valence_top_at": "zone-boundary point k = (0.5, 0.5, 0.5)", "conduction_bottom_at": "Γ", "least_direct_gap_eV": 1.2, "least_direct_gap_at": "zone-boundary point k = (0.5, 0.5, 0)", "sizes_of_the_largest_moments_within_atomic_spheres_μB": {"Cr": 3.51}}, "structure": {"cell": {"a": 5.048, "c": 26.579}, "sites": [["Cs", "2a", 0, 0, 0], ["Cs", "4e", 0, 0, 0.183], ["Cr", "4e", 0, 0, 0.4061], ["Cl", "2b", 0, 0, 0.5], ["Cl", "4e", 0, 0, 0.3134], ["Cl", "8g", 0, 0.5, 0.0931]], "relaxed_in": "r²SCAN+U+rVV10 (U = 1 eV on Cr)", "starting_structure": "a calculated one from the Alexandria database"}, "ground_state": {"method": "r²SCAN+U+rVV10", "program": "dft", "energy_above_hull_meV_per_atom": 20, "band_gap_eV": 0.0, "magnetic_order": "ferromagnetic", "kind_of_order_is_decided_in_this_method": false}, "notes_on_the_results": {"notes": ["Those differ slightly, which adds to the error of any difference between the runs, and can by itself fail a check.", "Both edges belong to the majority spin.", "The structure was relaxed as a metal's, since r²SCAN+U+rVV10 leaves it no gap.", "The remaining notes are on the crystal's structure and ground state.", "The magnetic order is undecided, since the lowest states are too close to rank with confidence.", "The Cr ions lie on a symmetry axis and, by a rough count from the net moment, may have their d level partly filled, and no run started from a Jahn–Teller distortion that alternates from ion to ion. So r²SCAN+U+rVV10 could have missed a gap that needs such a distortion, or an order of the orbitals or charges.", "The crystal comes out as a metal with its U, which suits insulators: a U favours moments, and an order of charges or orbitals that would open a gap can be missed."]}, "run_times": {"this_property": ["HSE06 single point with band energies, 2 runs (12 atoms, 49 k-points, bands at 4 k-points, spin-polarised): 27 to 47 s each on 16 vCPUs.", "HSE06 single point with band energies (12 atoms, 49 k-points, bands at 4 k-points, spin-polarised): 75 s on 32 vCPUs (Intel Xeon).", "PBEsol+U single point, 2 runs (12 atoms, 9 k-points, spin-polarised): 8 to 11 s each on 4 vCPUs (Intel Xeon).", "PBEsol+U search for the lowest filling of the orbitals (12 atoms, 9 k-points, spin-polarised, light settings): 78 s on 4 vCPUs (Intel Xeon).", "PBEsol+U single point, 4 runs (12 atoms, 9 k-points, spin-polarised): 7 to 10 s each on 4 vCPUs (Intel Xeon), summing to 35 s.", "Together these used 69 vCPU-minutes."]}}